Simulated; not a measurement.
{"formula": "SrMg2Pd2", "space_group": "I4/mmm", "property": "electric field gradients and quadrupole couplings", "method": {"name": "r²SCAN", "program": "our DFT code", "known_error": "In our tests on 74 crystals, 83 quadrupole couplings of various elements lay typically 10% from the measured ones, and within 25% four times in five, though small ones can be far off."}, "notes": ["The gradients are for atoms at rest. Vzz is the tensor's principal value of largest size. A coupling is the size of eQVzz/h, for the isotope's tabulated quadrupole moment Q (Stone, IAEA, INDC(NDS)-0833, 2021).", "The gradient at Pd is what is left of large parts that cancel. In our repeats of gradients over 0.3 × 10²¹ V/m² that passed our other checks, our DFT code's and VASP's sizes differed by over a quarter at 3 of 36 sites of Pd and 12 of 55 of Pt."], "caution": "Some of these results are doubtful; see the notes after them.", "values": {"sites": {"Sr": {"Vzz_1e21_V_per_m2": 4.25, "asymmetry": 0.0, "isotope": "87Sr", "quadrupole_coupling_size_MHz": 31.4, "highest_NQR_line_MHz": 5.23}, "Mg": {"Vzz_1e21_V_per_m2": 0.43, "asymmetry": 0.0, "Vzz_axis": "along c", "isotope": "25Mg", "quadrupole_coupling_size_MHz": 2.05, "highest_NQR_line_MHz": 0.616}, "Pd": {"Vzz_1e21_V_per_m2": -6.14, "asymmetry": 0.0, "isotope": "105Pd", "quadrupole_coupling_size_MHz": 98.0, "highest_NQR_line_MHz": 29.4}}}, "structure": {"cell": {"a": 4.31, "c": 11.889}, "sites": [["Sr", "2a", 0, 0, 0], ["Mg", "4d", 0, 0.5, 0.25], ["Pd", "4e", 0, 0, 0.3865]], "relaxed_in": "r²SCAN", "starting_structure": "a calculated one from the Open Quantum Materials Database"}, "ground_state": {"method": "r²SCAN", "program": "our DFT code", "energy_above_hull_meV_per_atom": 29, "magnetic_order": "none"}, "notes_on_the_results": {"notes": ["At Sr and Pd, a coarser mesh of k-points may change the gradient by up to a quarter, or by 0.04 × 10²¹ V/m² where it is small."]}, "run_times": {"this_property": ["Our DFT code, r²SCAN single point with electric field gradients (5 atoms, 4,000 k-points): 9 s on 16 vCPUs (AMD EPYC).", "Our DFT code, r²SCAN single point with electric field gradients (5 atoms, 1,728 k-points): 14 s on 4 vCPUs (AMD EPYC).", "Together these used 3.3 vCPU-minutes."]}}